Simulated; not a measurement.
{"formula": "BaAu2SiS4", "space_group": "I222", "property": "electric field gradients and quadrupole couplings", "method": {"name": "r²SCAN+rVV10", "program": "dft", "known_error": "These runs use's own PAW data, which differ from the ground state's."}, "notes": ["The gradients are for atoms at rest. Vzz is the tensor's principal value of largest size. A coupling is the size of eQVzz/h, for the isotope's tabulated quadrupole moment Q (Stone, IAEA, INDC(NDS)-0833, 2021).", "Spin–orbit coupling is left out, which can move the gradients at and beside Au. In our tests it moved some heavy elements' by next to nothing, and Bi's in Bi₂Se₃ by over half.", "The remaining notes are on the crystal's structure and ground state.", "The gap in r²SCAN+rVV10 is typically 20 to 30% too narrow, by our tests."], "values": {"sites": {"Ba": {"Vzz_1e21_V_per_m2": -7.91, "asymmetry": 0.69, "isotope": "137Ba", "quadrupole_coupling_size_MHz": 45.1, "highest_NQR_line_MHz": 24.3}, "Au": {"Vzz_1e21_V_per_m2": -44.3, "asymmetry": 0.01, "Vzz_axis": "towards a neighbouring S", "isotope": "197Au", "quadrupole_coupling_size_MHz": 586, "highest_NQR_line_MHz": 293}, "Si": {"Vzz_1e21_V_per_m2": -0.13, "asymmetry": 0.75}, "S": {"Vzz_1e21_V_per_m2": -10.9, "asymmetry": 0.71, "isotope": "33S", "quadrupole_coupling_size_MHz": 18.2, "highest_NQR_line_MHz": 9.85}}}, "structure": {"cell": {"a": 6.27, "b": 7.654, "c": 7.998}, "sites": [["Ba", "2a", 0, 0, 0], ["Au", "4j", 0, 0.5, 0.1807], ["Si", "2c", 0, 0, 0.5], ["S", "8k", 0.1894, 0.1667, 0.6567]], "relaxed_in": "r²SCAN+rVV10", "starting_structure": "a calculated one, made by putting other elements into a structure from the Materials Project or the Crystallography Open Database and relaxing it with the learned potential PET-OMat"}, "ground_state": {"method": "r²SCAN+rVV10", "program": "dft", "energy_above_hull_meV_per_atom": 29, "magnetic_order": "none"}, "notes_on_the_results": {"notes": ["Among the atoms of Au, Vzz lies along 2 different directions.", "By Löwdin's projections in the DFT code, Au's d orbitals hold 9.70 electrons, and dxy + dx²−y² − (dxz + dyz)/2 − dz² is +0.20, with z along the axis of Vzz. These counts move charge from anions to cations, so they compare only between sites with like neighbours, and to about 0.03 electron. A positive imbalance makes Vzz more positive, but uneven p orbitals, which aren't counted, often outweigh it.", "The gradient at Au is less sure than the known error says. Those of linear gold(I) were 11 to 38% too small, and those of square-planar gold(III) up to 1.9 mm/s off, most of all where the measured one is near zero."]}, "run_times": {"this_property": ["r²SCAN+rVV10 single point with electric field gradients (8 atoms, 6×6×6 k-mesh): 21 s on 4 vCPUs (Intel Xeon).", "r²SCAN+rVV10 single point (8 atoms, 6×6×6 k-mesh): 23 s on 4 vCPUs (AMD EPYC).", "Together these used 2.9 vCPU-minutes."]}}